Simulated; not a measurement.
{"material": "amorphous Ta₆₆Bi₁₄La₁₂Zr₈ oxide", "nominal_atomic_percent": {"Bi": 4.38, "La": 3.75, "O": 68.75, "Ta": 20.62, "Zr": 2.5}, "how_its_cells_were_made": "The learned potential PET-MAD-S 1.6 cooled 6 melts of about 101 atoms (starting temperature 4300 to 4500 K) at 94 to 99 K/ps, with its pressure corrected to DFT's, to 45% of their starting temperature, and then to 300 K in a few ps. VASP, in r²SCAN+rVV10 without spin, then relaxed each glass's atoms and volume at 0 K. Springs kept the hot anions from pairing. So fast a quench leaves more disorder than a real glass has, and the composition may really crystallise or unmix.", "cell": "Number 4 of 6. One cell's values scatter about the glass's.", "atoms_in_the_cell": {"Bi": 5, "La": 4, "O": 70, "Ta": 21, "Zr": 2}, "structure": {"method": "A learned potential's quench, last relaxed in r²SCAN+rVV10 by our DFT code.", "cubic_cell_side_angstrom": 11.284, "positions_angstrom": {"Bi": [[8.06, 2.13, 11.08], [3.05, 1.65, 11.12], [1.43, 4.57, 6.66], [11.2, 0.54, 9.62], [3.89, 11.19, 3.86]], "La": [[9.59, 8.83, 2.4], [2.12, 8.56, 7.47], [0.46, 1.56, 4.59], [5.47, 6.92, 3.43]], "O": [[0.59, 8.46, 1.91], [2.07, 0.87, 9.19], [7.61, 10.64, 2.86], [2.31, 7.76, 10.03], [11.07, 10.87, 3.12], [6.5, 10.7, 10.92], [0.83, 5.09, 0.35], [1.14, 4.42, 8.7], [9.03, 0.78, 6.19], [2.48, 9.41, 0.63], [2.59, 2.78, 4.44], [0.04, 9.18, 6.38], [2.21, 0.05, 5.57], [9.31, 10.53, 8.69], [9.37, 5.78, 8.65], [4.44, 9.2, 10.27], [2.36, 7.85, 5.18], [9.28, 4.88, 3.15], [1.31, 2.38, 6.76], [5.22, 7.92, 8.02], [8.29, 5.14, 10.74], [4.61, 6.34, 5.59], [4.82, 4.21, 7.43], [7.24, 3.29, 1.87], [7.86, 9.14, 0.81], [7.65, 8.0, 3.49], [4.58, 4.28, 3.1], [2.46, 9.56, 3.32], [3.71, 10.42, 7.79], [5.75, 2.13, 4.69], [6.74, 8.37, 5.97], [6.54, 3.64, 9.42], [5.38, 8.34, 1.21], [3.94, 1.83, 7.21], [6.88, 9.82, 8.56], [0.33, 6.6, 6.89], [9.5, 6.61, 1.03], [6.62, 11.13, 5.54], [1.88, 5.63, 3.61], [5.45, 9.44, 3.57], [0.75, 9.77, 9.1], [7.95, 7.88, 9.66], [4.98, 0.15, 1.79], [0.41, 10.78, 0.32], [3.71, 6.09, 11.06], [6.54, 1.72, 7.6], [6.83, 6.01, 7.84], [9.05, 0.22, 11.04], [8.17, 3.71, 6.78], [3.0, 6.24, 8.01], [8.16, 2.7, 4.43], [6.88, 4.94, 4.5], [9.12, 2.86, 9.33], [10.73, 3.89, 5.48], [3.2, 7.3, 2.18], [0.85, 2.11, 11.15], [2.58, 3.37, 1.3], [4.91, 0.92, 9.6], [9.06, 8.41, 7.26], [11.06, 7.52, 4.15], [9.68, 3.31, 0.83], [6.81, 5.85, 1.85], [3.7, 3.24, 9.85], [9.13, 9.67, 5.08], [2.24, 0.74, 2.53], [9.89, 8.78, 10.83], [0.57, 3.26, 2.85], [0.1, 0.25, 7.2], [9.0, 6.19, 5.69], [0.04, 6.87, 10.02]], "Ta": [[2.36, 0.92, 7.26], [9.02, 4.43, 5.0], [8.35, 5.05, 1.45], [8.2, 9.91, 10.34], [8.18, 4.31, 8.59], [5.04, 2.72, 8.59], [3.7, 7.89, 0.36], [7.3, 1.57, 5.92], [0.32, 3.46, 1.01], [5.09, 10.39, 9.09], [2.64, 3.98, 3.09], [7.27, 9.57, 4.56], [10.37, 7.52, 5.94], [1.26, 10.49, 2.04], [9.45, 6.8, 10.35], [4.78, 6.1, 7.34], [7.18, 7.91, 7.77], [6.23, 10.05, 1.63], [6.3, 3.5, 3.53], [9.89, 10.44, 6.89], [1.72, 7.62, 3.5]], "Zr": [[1.94, 5.7, 9.97], [0.73, 8.81, 10.79]]}}, "density": {"method": "The volume that VASP's r²SCAN+rVV10 gave after the learned potential's quench.", "known_error": "It was 4% from the measured density (root mean square) in 45 oxide glasses and dense films.", "g_per_cm3": 7.75}, "thermal_conductivity": {"method": "Calculated by the harmonic theory of Allen and Feldman, in r²SCAN+rVV10 without spin, by our plane-wave PAW DFT code. That relaxed the cell's atoms again at its volume, to 0.003 eV/Å, and found its force constants by perturbation theory, at 500 eV and Γ. They were interpolated to 4×4×4 wavevectors, with the long-ranged forces of the Born charges. A mode's diffusivity sums its couplings to the others by the heat flux, and we gave that sum's delta function a Gaussian's standard deviation of 1 meV, which is four spacings of the lower half of the modes. The modes have Bose–Einstein statistics, and the structure is frozen at every temperature. Anharmonicity, the long free paths of sound waves, any electrons' heat and a film's interfaces are left out.", "known_error": "It usually reads low, and it failed its check on films. For about 55 bulk oxide glasses at room temperature, it gave a median 0.8 of the measured value, and 0.65 to 1.1 for eight in ten. About a quarter of those were measured as diffusivities, which we multiplied by our own heat capacities. For 19 oxide and nitride films the median was 0.8 too, but that range was 0.5 to 1.6, and it predicted the changes between one laboratory's films no better than assuming none. In–Zn and In–Ga–Zn oxides read 0.45 to 0.75, and no oxide of Hf or Zr could be checked. Other temperatures are nearly unchecked, and the cold values can be much lower still, as Si₃N₄'s was at 100 K.", "at_300_k_w_per_m_k": 0.641, "along_x_y_and_z_at_300_k_w_per_m_k": [0.677, 0.607, 0.639], "by_temperature_w_per_m_k": {"100 K": 0.328, "150 K": 0.446, "200 K": 0.532, "250 K": 0.595, "300 K": 0.641, "400 K": 0.699, "500 K": 0.732, "600 K": 0.752}}, "dielectric_response": {"method": "Perturbation theory in r²SCAN+rVV10 by our DFT code, on a shifted 2×2×2 mesh, with the ions' part from the harmonic modes at Γ. One soft mode can dominate that part in a cell.", "known_error": "These weren't themselves checked against measurements. In 356 oxide cells both constants were a median 2% above those of a method in VASP, whose static constant erred by about 25% against measured oxides. That one was 1.6 to 1.8 times too high for five of nine films with much La or Zr, and only 0.4 to 0.6 of the four highest measured constants, those of Nb₂O₅, SrTa₂O₆, LaLuO₃ and a bismuth borate.", "electronic_dielectric_constant": 4.49, "static_dielectric_constant": 23.0, "mean_born_charges_e": {"Bi": 4.49, "La": 4.47, "O": -2.5, "Ta": 5.95, "Zr": 5.01}}, "run_times": ["r²SCAN+rVV10 relaxation, perturbation theory with a field and Allen–Feldman sums in our DFT code (102 atoms): 835 s on 16 vCPUs (AMD EPYC)."]}